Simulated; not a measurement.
{"step": "SiF* → F* + Si*", "face": "tetragonal MoSi₂(112)", "about": "Part of a network of reactions for the thermal atomic layer deposition of MoSi2 on itself. The slab was cut from the crystal at rev-vdW-DF2's lattice (a = 3.215, c = 7.867 Å), and is 8.3 Å thick, with its lowest 57% of atoms held and Si outermost. In rev-vdW-DF2 it had the lowest surface energy of 19 endings of 9 low-index faces that aren't polar, each in its smallest cell, at chemical potentials midway between those of the film's equilibria with its two neighbouring solids. In rev-vdW-DF2's tests of this slab with Cl, CO and an adatom, a finer k-mesh than the energies' moved an energy of adsorption by up to 0.02 eV (1.8%), a wider cell (where the site was the same) by 0.03 eV (2.3%), and more held layers by 0.09 eV (7.4%), where the percentages are of those energies' mean size. Its outer atoms shift off their symmetric places, in patterns that lie within 0.02 eV a cell of one another. The film is taken to be this form of the crystal, though it may grow in another, or be amorphous.", "method": "Plane-wave PAW DFT in our DFT code. rev-vdW-DF2 made the structures and vibrations, from starts that learned potentials proposed, and r²SCAN+rVV10, optB88-vdW and RPBE are single points on those structures. optB88-vdW is close kin to rev-vdW-DF2, so their agreement shows little, and RPBE has no dispersion, so it binds large fragments too weakly. A star marks what is adsorbed. Each fragment is alone in its cell on a clean face, where a film that grows is crowded and rough. Energies are electronic, with no zero-point energy unless they say so. The slab is Mo24Si60, with its lowest 48 atoms held, in a cell of 1.24 nm² by 25 Å, with a dipole correction. Its k-mesh is 2×2 shifted for structures and 3×3 for energies, which are extrapolated from a Gaussian smearing of 0.2 eV. Each energy had a search for lower electronic states. rev-vdW-DF2's also tested for a magnet, and the other methods have spin only where it found one. Wavenumbers are with the slab held still, so by the reduced mass the stretch of a bond to one of its atoms is too low, by up to about half where that atom is much the lighter. Reactants and products are each at their lowest found, and apart, from runs that aren't among those timed here. Atoms count as bonded within 1.22 times the sum of their covalent radii plus 0.1 Å, and hollows of different stacking aren't told apart.", "search": "The learned potential PET-MAD began 18 scans and 40 guesses with the bonds half made, and refined the lowest, which it also tried at 24 other places. DFT tried 2 of the lowest paths, and a lower one may exist. Moves between sites and conformers are taken to be faster than the step. One calculator jumped between all these structures, which is the likely cause of any warning on its trajectory's energy.", "known_errors": ["Against 15 barriers of small molecules on Ru, Rh, Ir and NiAl, derived from measurements (three are those of functionals that match molecular beams, one of them RPBE), the mean absolute error was 0.41 eV (46% of the mean size) in rev-vdW-DF2, 0.50 (55%) in r²SCAN+rVV10, 0.35 (39%) in optB88-vdW and 0.16 (18%) in RPBE. On average rev-vdW-DF2 put the 7 from the gas 0.56 eV (77%) too low, the 5 splittings on the surface 0.29 eV (31%) too low and the 3 recombinations 0.28 eV (22%) too high. In rev-vdW-DF2, 29 differences between them of over 0.2 eV (0.87 on average) were 58% off, and 86% had the right sign. So rev-vdW-DF2 missed our pass mark (0.2 eV and 25%, with differences under 50% off and 85% right in sign). RPBE met it. Trends between faces are barely tested. No measured case had a halogen, a precursor or a large ligand, or was on Mo or a silicide.", "A random 162 steps were searched again on PET-MAD alone, about three times as hard and from another seed. In rev-vdW-DF2 its top was over 0.1 eV lower (about 14% of a typical barrier) in 24, and that much higher in 11. Only 10 of the lower ones were converged saddles that lead to the products, and those were at most 0.5 eV lower.", "As a test of the program alone, VASP made r²SCAN+rVV10 single points on the same structures for 1099 steps of smaller fragments without spin. Its barriers differed from our DFT code's by a mean 0.004 eV (0.6% of their mean size), and by at most 0.03."], "outcome": "The top is a saddle that was converged on DFT's forces, with a negative curvature along its mode. DFT relaxations from its two sides gave the structures before and after it. Those could stop at 0.05 eV/Å, so either may be a shelf and no true minimum.", "top_above_the_reactants_eV": {"rev-vdW-DF2": 0.65, "r²SCAN+rVV10": 0.89, "optB88-vdW": 0.63, "RPBE": 0.7, "range": "0.26 eV, 36% of their mean size (0.26 eV without RPBE)"}, "reaction_energy_eV": {"rev-vdW-DF2": -0.63, "r²SCAN+rVV10": -0.6, "optB88-vdW": -0.64, "RPBE": -0.65, "range": "0.05 eV, 8% of their mean size (0.04 eV without RPBE)", "signs": "agree"}, "rates": {"about": "By transition-state theory, at kT/h over the highest in free energy of the top and the two sides, with no tunnelling, diffusion or count of equivalent paths. Where two fragments meet, a constant is per site, and is to be multiplied by both coverages. The adsorbate's atoms vibrate harmonically on a rigid slab, with imaginary modes and those under 50 cm⁻¹ raised to that, which understates the entropy of what is loosely bound.", "°C": [200, 300, 400], "forward": {"rev-vdW-DF2_zero_point_change_to_the_top_eV": -0.04, "rev-vdW-DF2_prefactor_over_the_top_at_300_°C_per_s": "5.6e+12", "log10_rate_constant_per_s": {"rev-vdW-DF2": [6.2, 7.4, 8.2], "r²SCAN+rVV10": [3.6, 5.3, 6.4], "optB88-vdW": [6.4, 7.5, 8.3], "RPBE": [5.7, 6.9, 7.8], "range": [2.8, 2.2, 1.9], "range_without_RPBE": [2.8, 2.2, 1.9]}}, "backward": {"rev-vdW-DF2_zero_point_change_to_the_top_eV": -0.02, "rev-vdW-DF2_prefactor_over_the_top_at_300_°C_per_s": "4.9e+12", "log10_rate_constant_per_s": {"rev-vdW-DF2": [-0.7, 1.7, 3.3], "r²SCAN+rVV10": [-3.0, -0.2, 1.7], "optB88-vdW": [-0.7, 1.7, 3.3], "RPBE": [-1.5, 1.0, 2.8], "range": [2.3, 1.9, 1.6], "range_without_RPBE": [2.3, 1.9, 1.6]}}}, "in_rev-vdW-DF2": {"apart": {"SiF*": "Si to 1 Mo and 4 Si", "F*": "F to 1 Si", "Si*": "Si to 1 Mo and 4 Si"}, "along_the_path": {"before": {"eV_against_the_top_on_the_structures_mesh": -0.64, "parting_F1–Si2_Å": 1.62, "bonded": "Si to 2 Mo and 4 Si"}, "top": {"eV_against_the_top_on_the_structures_mesh": 0.0, "parting_F1–Si2_Å": 1.8, "bonded": "F to 1 Si; Si to 4 Si"}, "after": {"eV_against_the_top_on_the_structures_mesh": -1.23, "parting_F1–Si2_Å": 3.29, "bonded": "F to 1 Si; Si to 1 Mo and 4 Si"}}, "at_the_top": {"bonds_to_the_slab_Å": {"F1–Si(s)": [2.2], "Si2–Si(s)": [2.5, 2.62, 2.62, 2.62]}, "own_bonds_Å": {"F1–Si2": 1.8}, "bader_charge_e": -0.32, "bader_charges_e": {"F1": -0.88, "Si2": 0.56}, "work_function_eV": {"clean": 4.58, "with_it": 4.68}, "largest_move_of_a_slab_atom_Å": 0.59, "wavenumbers_cm-1": "177i 126 128 177 253 430", "structure_Å": "F1 0.00 0.00 1.73; Si2 1.45 -0.66 0.89; Si(s) -1.16 0.59 -0.05; Si(s) 1.45 -0.55 -1.73; Si(s) -0.18 -2.18 -0.49; Si(s) 2.97 0.95 -0.26; Si(s) 2.43 -2.98 0.13"}}, "doubts": ["Some of these results are doubtful; see the notes after them."], "notes_on_the_results": {"doubts": ["SiF* moves distant atoms of the slab by up to 0.43 Å, so its energy may include a change of the face itself.", "The top moves distant atoms of the slab by up to 0.46 Å, so its energy may include a change of the face itself."]}, "run_times": ["a search for a fragment's poses with the learned potential PET-MAD (86 atoms): 141 s on 16 vCPUs (AMD EPYC).", "a search for a step's saddles with the learned potential PET-MAD (86 atoms): 345 s on 16 vCPUs (AMD EPYC).", "rev-vdW-DF2 search for a saddle and its ends in our DFT code, with the learned potential PET-MAD choosing the steps (86 atoms): 524 s on 16 vCPUs (AMD EPYC).", "rev-vdW-DF2 relaxation of a slab in our DFT code (84 atoms): 23 s on 16 vCPUs (AMD EPYC).", "rev-vdW-DF2 single point on a slab in our DFT code, with a search for lower electronic states, 3 runs (84 to 86 atoms): 16 to 186 s each on 16 vCPUs (AMD EPYC).", "r²SCAN+rVV10 single point on a slab in our DFT code, with a search for lower electronic states, 2 runs (84 to 86 atoms): 82 to 92 s each on 16 vCPUs (AMD EPYC).", "optB88-vdW single point on a slab in our DFT code, with a search for lower electronic states, 2 runs (84 to 86 atoms): 29 s each on 16 vCPUs (AMD EPYC).", "RPBE single point on a slab in our DFT code, with a search for lower electronic states, 2 runs (84 to 86 atoms): 22 to 41 s each on 16 vCPUs (AMD EPYC).", "rev-vdW-DF2 force constants of an adsorbate by finite differences in our DFT code (86 atoms): 116 s on 16 vCPUs (AMD EPYC)."]}